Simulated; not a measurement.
{"formula": "Y3BiO7", "space_group": "P-1", "property": "point defect", "of": {"defect": "Y on Bi's site", "site": ["Bi", "1b", 0, 0, 0.5]}, "method": {"name": "DD-RSH-CAM supercell at one k-point, with the atoms held where r²SCAN left them after a search in PBEsol (or, for a state with two separate holes, where PBEsol+U then moved them), and corrected for its size", "program": "VASP 6.6.1, with our DFT code for the band gap and the permittivities, and pydefect 0.10.1 for the correction", "known_error": "This sort of defect wasn't checked systematically, but donors' levels deeper than 0.1 eV were 0.4 eV from measured ones on average, and anion vacancies' 0.2 eV. No level for a second hole on a separate O was checked against measurement."}, "notes": ["In our tests on nine oxides of Zn, Cd or main-group metals, DD-RSH-CAM's gap was always wider than the measured one, by 0.7 eV on average. So this gap may be too wide, and levels may lie nearer one edge or both than is given.", "The remaining notes are on the crystal's structure and ground state.", "The gap in r²SCAN is typically 20 to 30% too narrow, by our tests."], "caution": "The crystal's structure or ground state is in some doubt; see the notes after the results.", "structure": {"cell": {"a": 6.497, "b": 6.488, "c": 7.643, "alpha": 73.1, "beta": 89.69, "gamma": 81.3}, "sites": [["Y", "2i", 0.2651, 0.4768, 0.3869], ["Y", "2i", 0.271, 0.4629, 0.8827], ["Y", "2i", 0.462, 0.9944, 0.2516], ["Bi", "1a", 0, 0, 0], ["Bi", "1b", 0, 0, 0.5], ["O", "2i", 0.0672, 0.6517, 0.6206], ["O", "2i", 0.0741, 0.6708, 0.0366], ["O", "2i", 0.1209, 0.9013, 0.2754], ["O", "2i", 0.2964, 0.0712, 0.5145], ["O", "2i", 0.2996, 0.0759, 0.9517], ["O", "2i", 0.4436, 0.3515, 0.1671], ["O", "2i", 0.4545, 0.3624, 0.6555]], "relaxed_in": "r²SCAN", "starting_structure": "a guess, made by putting other elements into another crystal's structure, and relaxing or resizing it with learned potentials"}, "values": {"host_band_gap_eV": 4.2, "stable_charges": [0, -1, -2], "further_charges_may_be_stable": true, "transition_levels": [{"charges": "0/-1", "above_valence_band_eV": 1.47, "below_conduction_band_eV": 2.73}, {"charges": "-1/-2", "above_valence_band_eV": 1.83, "below_conduction_band_eV": 2.37}]}, "ground_state": {"method": "r²SCAN", "program": "our DFT code", "energy_above_hull_meV_per_atom": 0, "magnetic_order": "none"}, "notes_on_the_results": {"notes": ["Charges from 0 to −2 were calculated, in a supercell of 66 atoms whose images lie 9.9 Å apart. There, at one mean-value k-point, away from Γ, VASP relaxed ten defect structures with PBEsol, and then, with r²SCAN, the best at each charge that the defect held. A relaxation stops, often at its first step in the second functional, once it is predicted to gain under 4 meV more in the first or 8 meV in the second, and that gain is counted. One that runs out of steps may have up to 50 meV left. The size correction (after Kumagai and Oba) uses a static permittivity of 15 to 21 by axis. Of two sites it is on the one that is lowest at a charge of −2, by 0.60 eV in PBEsol. Its other charges were started only there, and on another site its levels may differ.", "VASP then ran DD-RSH-CAM on three of the defect's structures and on the perfect cell, with the atoms held. Those are the states that were stable in r²SCAN or might become so, and the hybrid hasn't tested any other charge. The valence-band top is the perfect cell's highest level, moved by r²SCAN's step from its k-point to the true top, and the gap of 4.2 eV is DD-RSH-CAM's by our DFT code. These values leave out spin–orbit coupling, which widens the ground state's gap by 0.04 eV. DD-RSH-CAM's share of exact exchange falls from 100% at short range to 22% at long range, which is the inverse of the crystal's electronic permittivity, and is half way between at 0.3 Å.", "At a charge of 0, DD-RSH-CAM was also run on a state with two holes on separate O atoms and parallel spins, which PBEsol and r²SCAN seldom keep. For its structure, VASP relaxed the state at a charge of −1 in PBEsol with a Hubbard U of 7 eV on O's 2p shell. It then started a second hole on each of two likely O atoms nearby, in turn, and kept the lowest result. The atoms' moves as that hole settled were added to the structure that the hybrid has at −1, and the atoms were held there. No energy here includes the U. With its holes 4.8 Å apart, and 2.4 and 2.5 Å from the defect, it lies 0.50 eV below the search's own state at a charge of 0, and so is the one that counts. The search's state has no spin, and holds both holes in an O–O bond of 1.55 Å, a peroxide. The search may have missed a peroxide on another pair of O atoms that is lower than either state. That would put the second hole's level further above the valence-band top, and could leave the charge between the two levels unstable. The separate holes were calculated on no other pair of O atoms, nor with opposed spins, so a state with two holes may lie lower than any here. Nor was a third hole started on a further O, which might add a level.", "As the Fermi level rises through the gap, the defect's charge goes from 0 to −1, then −2. (0/−1) lies 1.47 eV above the valence-band top and 2.73 eV below the conduction-band bottom. (−1/−2) lies 1.83 eV above the valence-band top and 2.37 eV below the conduction-band bottom. No positive state was found to be stable in the gap.", "Counting from the valence-band top, the study from r²SCAN's energies, in HSE06's gap of 3.0 eV, has (0/−1) not settled; (−1/−2) at 1.07 eV. That puts (−1/−2) 1.98 eV below HSE06's conduction-band bottom. That study's energy at a charge of −1 isn't plain r²SCAN's, whose self-interaction tends to spread a carrier. The trapped hole's energy is taken from its orbital, as calculated in the same structure without that carrier.", "At a charge of −2, it has 6 O at 2.18 to 2.36 Å, where Bi had 6 O at 2.06 to 2.15 Å. At a charge of −1, with one unpaired electron and 73% of the atoms' spin on one O, it has 6 O at 2.15 to 2.58 Å, where Bi had 6 O at 2.06 to 2.15 Å. At a charge of 0, with two unpaired electrons and 75% of the atoms' spin on two O, it has 7 O at 2.17 to 2.59 Å, where Bi had 6 O at 2.06 to 2.15 Å, and lies 0.3 Å off the site, and one O atom has moved 1.3 Å towards the defect's site.", "With self-interaction taken out, the study in r²SCAN traps a hole 1.07 eV from the valence-band top, at a charge of −1. Methods can differ by half an eV or more on such a carrier, even on one structure.", "No run was made at a positive charge, since the search stops where PBEsol shows no level of the defect's own for more holes, so such a state isn't ruled out.", "Except in the state with two separate holes, each charge's spin was chosen at a k-point that splits degenerate levels, and in PBEsol unless another came close there, so a higher one may be the true one. Only the nearest neighbours are listed, so longer bonds may be left out.", "The remaining notes are on the crystal's structure and ground state.", "Learned potentials relaxed some other structures of this formula and put them higher, and DFT didn't calculate them, so one may still be lower."]}, "run_times": {"this_property": ["Our DFT code, r²SCAN DFPT permittivity and Born charges with their ground state (22 atoms, 60 k-points, further k-points of its own for the field's response): 56 s on 16 vCPUs (AMD EPYC).", "Our DFT code, RPA@r²SCAN dielectric matrix at one q-point with its ground state (22 atoms, 2 k-points, 1,270 empty bands, 150 eV screening cutoff): 38 s on 16 vCPUs (AMD EPYC).", "Our DFT code, DD-RSH-CAM single point (22 atoms, 36 k-points): 3.6 min on 16 vCPUs (AMD EPYC).", "Our DFT code, DD-RSH-CAM's screened stand-in single point with band energies (22 atoms, 36 k-points, bands at 1 k-point): 4.1 min on 16 vCPUs (AMD EPYC).", "Our DFT code, r²SCAN single point (22 atoms, 36 k-points): 11 s on 4 vCPUs (AMD EPYC).", "Our DFT code, HSE06 single point with band energies (22 atoms, 36 k-points, bands at 1 k-point): 3.3 min on 16 vCPUs (AMD EPYC).", "Our DFT code, r²SCAN single point with band energies (22 atoms, 75 k-points, bands at 4 k-points): 8 s on 16 vCPUs (AMD EPYC).", "Our DFT code, r²SCAN DFPT Γ-point phonons, permittivity and Born charges with their ground state (22 atoms, 60 k-points, further k-points of its own for the field's response): 93 s on 16 vCPUs (AMD EPYC).", "pydefect, finite-size charge corrections, 17 runs: 2 to 6 s each on 4 vCPUs, summing to 49 s.", "Its runs, timed or not, include those on the perfect crystal, and the semilocal search for the defect's structures."]}}